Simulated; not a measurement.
{"property": "capture of carriers at a defect's level", "host": "wurtzite GaN", "formula": "GaN", "space_group": "P6_3mc", "defect": "F on a site of N next to Ge on a site of Ga", "symbol": "F_N–Ge_Ga", "level": "(+2/+1)", "series": ["Capture at the levels of F_N–Ge_Ga in wurtzite GaN", "Capture at the (+2/+1) level of F_N in wurtzite GaN, alone and with a neighbouring defect", "Capture at the (+2/+1) level of Ge_Ga in wurtzite GaN, alone and with a neighbouring defect"], "method": "Every value is calculated by DFT, and not measured, in our plane-wave PAW DFT code. Each is under its method's name: the screened hybrid HSE06; DD-r²SCAN, which is r²SCAN with a share of 1/ε∞ = 0.184 of unscreened exact exchange; the middle-range hybrid HISS; or plain r²SCAN, whose gap is too narrow. The cell has 156 sites, on r²SCAN's lattice, with one mean-value k-point and smooth cutoffs centred on 510 eV (HSE06 and HISS) and 570 eV (DD-r²SCAN and r²SCAN). Each charge's start came from a search of many sites, shapes and spins in r²SCAN and HSE06, on an earlier build. HSE06 relaxed those starts. To find two states that a downhill path joins, one charge's structure is then given the other charge and relaxed. Each method relaxed both states at those spins, and followed each along the line through the minima, with closed shells kept unpolarised. Lower electronic states were searched for at both minima's structures, and not at the other points. The points take a looser SCF tolerance than the default, which moved a test's energy by under 0.2 meV. Where the carrier leaves its orbital on the defect, the difference of the two curves is extended as a straight line. Levels have Kumagai and Oba's correction (Phys. Rev. B 89, 195205), and count from that method's own band edges. The ions beyond the cell are added, as a second vibration that a point charge displaces, to the relaxation energies, Huang–Rhys factors, light, barriers and cross-sections. Cross-sections follow Alkauskas, Yan and Van de Walle (Phys. Rev. B 90, 075202), on each method's anharmonic curves. All take HSE06's electron–phonon coupling with the bands within 26 meV of the edge, uncorrected for the cell's charge, and a point charge's Sommerfeld factor at HSE06's harmonic mean mass. That analysis is by our own code. There is no spin–orbit coupling, dispersion term, vibrational entropy or narrowing of the gap by vibrations.", "lab_check": {"result": "This kind missed most of the marks that were set before it was compared with measurements. Only its levels passed. The figures are HSE06's, mostly for Si, Ge and GaN, and no gate oxide or silicon nitride was checked.", "levels": "Passed in HSE06 and DD-r²SCAN, and missed in the other two. 55 of 57 were found, and missed by 0.13 eV on average (10% of the gap), and by up to 0.67. DD-r²SCAN's missed by 0.13, HISS's by 0.18 and r²SCAN's by 0.28. Differences within a host missed by 0.14 eV, which is 90% of their mean size, though those over 0.2 eV had the right sign in 93% of pairs. The only three in oxides (Ga₂O₃ and ZnO) were all about 0.4 eV too shallow (34 to 71% of their depth). HSE06's gaps of GaN and AlN are 8% too narrow, and the other hybrids' 5 to 16% too wide. Oxides' gaps may be further off.", "relaxation_energies": "Missed. 20 were too large by 0.17 eV on average (53% of the measured mean), as an offset and not a factor, and the other hybrids' were larger still. In GaN about 0.07 eV of that comes from how the measured ones are defined. Changes within a host were good to 28%, and those over 0.1 eV had the right sign in 96% of pairs. Ten phonon energies were 37% too low, largely as they leave out the ions beyond the cell.", "light": "Missed. All 16 energies were too low, by 0.45 eV on average (17%; DD-r²SCAN's missed by 12% and HISS's by 11%) and by up to 1.3 in ZnO, though changes over 0.2 eV within a host all had the right sign. Ten widths in GaN were within 11% on average, but their order was unreliable.", "cross_sections": "Missed badly. 30 of 44 got a value. The 16 that release under three times their relaxation energy were off by a median factor of 10, and by up to 10⁵. The other 14 were off by a median factor of about 6,000, and by up to 10¹⁰ or more, nearly all too low, as were all 7 at attractive centres.", "barriers": "Missed. The cross-sections' own had a value for only 11, which missed by 0.02 eV on average, or as much as their size. Of the 16 classical barriers on the curves, 8 were under 0.1 eV, and the rest were 0.12 to 2.3 eV. So a high barrier or a small cross-section here doesn't show that the real capture is slow."}, "known_error": "A random sample, of 69 levels of 25 defects, was repeated in HSE06 in a cell about twice as large, at one k-point. In gaps over 2 eV the levels moved by 0.3% of the gap on average, the relaxation energies by 1.5% of their mean and the barriers by 5% of theirs. In narrower gaps those were 1.3%, 7% and 27%, the last mostly in a few cases. Cross-sections typically moved under twofold, but at worst by over 10⁵ (in Ge). By the later, fuller set of those repeats, about one in nine distances between the minima, and one in seven Huang–Rhys factors, moved by 10% or more. Searching 26 crossings in all coordinates changed their barriers by about 20% of their mean, and lowered 5 by over 0.1 eV. In a small cell, VASP's HSE06 repeated 172 sums of the two relaxation energies to 0.3% of their mean in the wider gaps, and to 0.5% in the narrower. In one more it ended in another electronic state, and was 55% higher. A barrier that rests on an extended curve is rough. Searching 61 defects again, with three times the random moves, found a lower state at 7 of their 183 stable charges (4%).", "definitions": "Q is the mass-weighted distance along the straight line from the higher charge's minimum (x = 0) to the lower's (x = 1). A charge's relaxation energy is its energy at the other's structure above its own minimum. Its phonon energy is from the cell's curvature along Q about that minimum, and its Huang–Rhys factor counts the phonons in its relaxation. A barrier on the curves is the least classical energy at which the two states meet, with the carrier at its band's edge. Tunnelling or a crossing off the line can make a real activation energy far lower, and a repulsive centre's field adds to it. Marcus's is (released − λ)²/4λ, for the mean relaxation energy λ, where the two are within twofold. A capture is inverted if it releases more than the final charge's relaxation energy. Light's energies are vertical ones, between the level and that band's edge. They're given where they lie in the gap and both charges keep the carrier on the defect, and don't show that it glows. A width is at half height, for a Gaussian. It takes one vibration along the line for all those in the cell, and so is narrower than they would give wherever soft and stiff ones both take part. A cross-section is for direct capture by many phonons alone, into one final structure, and is the coefficient over √(3kT/m), with the density-of-states mass. It leaves out capture through excited or hydrogen-like states, other vibrations, Auger capture and light, so a real one can be far larger. The carrier is taken to be in its band, though many oxides trap holes by themselves. A host's atom between the sites, with an empty site beside it, has sometimes just swung aside by about 1 Å, with its bonds whole. A small v is a vacancy.", "notes_with_values_in_HSE06_unless_they_name_another_method": ["Some of these results are doubtful; see the notes after them."], "band_gap_eV": {"HSE06": 3.21, "DD-r²SCAN": 3.69, "HISS": 4.06, "r²SCAN": 2.36}, "level_above_valence_band_eV": {"HSE06": 1.42, "DD-r²SCAN": 1.69, "HISS": 1.87, "r²SCAN": 0.88}, "distance_between_the_minima_u½Å": {"HSE06": 2.73, "DD-r²SCAN": 2.69, "HISS": 2.69, "r²SCAN": 2.7}, "longest_move_of_an_atom_Å": {"HSE06": 0.34, "DD-r²SCAN": 0.33, "HISS": 0.33, "r²SCAN": 0.34}, "part_of_each_relaxation_energy_from_ions_beyond_the_cell_eV": 0.14, "states": [{"charge": 2, "net_spin_μB": 1, "structure_in_HSE06": "One Ge lies on a 4-fold site of Ga, with 3 N at 1.88 to 1.89 Å. One F lies 0.57 Å from a 4-fold site of N, with 3 Ga at 2.07 to 2.10 Å and 1 Ge at 2.65 Å. Those two atoms are 2.65 Å apart.", "relaxation_energy_eV": {"HSE06": 0.99, "DD-r²SCAN": 1.01, "HISS": 1.08, "r²SCAN": 0.91}, "phonon_energy_meV": {"HSE06": 31, "DD-r²SCAN": 32, "HISS": 33, "r²SCAN": 30}, "Huang_Rhys_factor": {"HSE06": 29.0, "DD-r²SCAN": 29.0, "HISS": 30.0, "r²SCAN": 27.0}}, {"charge": 1, "net_spin_μB": 0, "structure_in_HSE06": "One Ge lies on a 4-fold site of Ga, with 3 N at 1.97 Å. One F lies 0.92 Å from a 4-fold site of N, with 3 Ga at 2.02 to 2.05 Å and 2 N at 2.60 Å. Those two atoms are 2.77 Å apart.", "relaxation_energy_eV": {"HSE06": 1.01, "DD-r²SCAN": 1.04, "HISS": 1.12, "r²SCAN": 0.93}, "phonon_energy_meV": {"HSE06": 32, "DD-r²SCAN": 33, "HISS": 34, "r²SCAN": 31}, "Huang_Rhys_factor": {"HSE06": 29.0, "DD-r²SCAN": 29.0, "HISS": 30.0, "r²SCAN": 27.0}}], "electron_capture": {"reaction": "F_N–Ge_Ga(+2) + e⁻ → F_N–Ge_Ga(+1)", "centre": "attractive", "energy_released_eV": {"HSE06": 1.8, "DD-r²SCAN": 2.0, "HISS": 2.19, "r²SCAN": 1.49}, "barrier_rests_on_an_extended_curve_in": "HSE06, DD-r²SCAN and HISS", "Marcus's_barrier_eV": {"HSE06": 0.16, "DD-r²SCAN": 0.23, "HISS": 0.27, "r²SCAN": 0.09}, "emitted_light_eV": {"HSE06": 0.79, "DD-r²SCAN": 0.96, "HISS": 1.07, "r²SCAN": 0.55}, "its_width_at_0_K_eV": {"HSE06": 0.45, "DD-r²SCAN": 0.46, "HISS": 0.49, "r²SCAN": 0.43}, "absorbed_light_that_frees_the_carrier_eV": {"HSE06": 2.79, "DD-r²SCAN": 3.01, "HISS": 3.27}, "direct_multiphonon_cross_section_at_300_K_cm²": {"HSE06": 1.4e-14, "DD-r²SCAN": 1.9e-15, "HISS": 9.4e-16, "r²SCAN": 1.2e-13}, "its_range_among_the_hybrids_in_decades": 1.2, "in_HSE06": {"coupling_eV_per_u½Å": 0.11, "coupling_taken_at": "F_N–Ge_Ga(+1)", "Sommerfeld_factor_at_300_K": 15.0, "coefficient_at_300_K_cm³_per_s": 3.6e-07, "cross_section_cm²": {"150 K": 8.4e-15, "450 K": 2.4e-14}, "its_activation_energy_near_300_K_eV": 0.03}}, "hole_capture": {"reaction": "F_N–Ge_Ga(+1) + h⁺ → F_N–Ge_Ga(+2)", "centre": "repulsive", "energy_released_eV": {"HSE06": 1.42, "DD-r²SCAN": 1.69, "HISS": 1.87, "r²SCAN": 0.88}, "barrier_on_the_curves_eV": {"HSE06": 0.06, "r²SCAN": 0.0}, "Marcus's_barrier_eV": {"HSE06": 0.04, "DD-r²SCAN": 0.11, "HISS": 0.14, "r²SCAN": 0.0}, "emitted_light_eV": {"HSE06": 0.43, "DD-r²SCAN": 0.68, "HISS": 0.79}, "its_width_at_0_K_eV": {"DD-r²SCAN": 0.46, "HISS": 0.48}, "absorbed_light_that_frees_the_carrier_eV": {"HSE06": 2.42, "DD-r²SCAN": 2.73, "HISS": 2.99, "r²SCAN": 1.81}, "direct_multiphonon_cross_section_at_300_K_cm²": {"HSE06": 1.3e-17, "DD-r²SCAN": 1.6e-18, "HISS": 7.1e-19, "r²SCAN": 5e-17}, "its_range_among_the_hybrids_in_decades": 1.3, "in_HSE06": {"coupling_eV_per_u½Å": 0.02, "coupling_taken_at": "F_N–Ge_Ga(+2)", "Sommerfeld_factor_at_300_K": 0.0056, "coefficient_at_300_K_cm³_per_s": 1.3e-10, "cross_section_cm²": {"150 K": 1.9e-18, "450 K": 3.5e-17}, "its_activation_energy_near_300_K_eV": 0.07}}, "agreement_between_methods": {"the_level_lies": {"in the gap's lower half": "HSE06, DD-r²SCAN, HISS and r²SCAN"}, "the_lower_barrier_on_the_curves_is": {"the hole's": "HSE06, DD-r²SCAN, HISS and r²SCAN"}, "the_electron's_capture_is": {"inverted": "HSE06, DD-r²SCAN, HISS and r²SCAN"}, "the_hole's_capture_is": {"inverted": "HSE06, DD-r²SCAN and HISS", "not inverted": "r²SCAN"}, "range_of_λ_among_the_hybrids_as_percent_of_its_mean": 10}, "atoms_in_HSE06": {"orbital_that_takes_the_carrier": "By Löwdin's projections at x = 0.5 and one k-point, which can make like atoms differ, it has 44% on Ge1 (mostly p), 8% on N3 (mostly p), 8% on N2 (mostly p) and 7% on N1 (mostly p), and 3% on the half of the atoms that is furthest from the defect.", "bonds_and_near_distances_that_change_most_Å_from_+2_to_+1": ["N1–Ge1 1.883 → 1.970", "N2–Ge1 1.883 → 1.968", "Ga3–F1 2.101 → 2.018", "N3–Ge1 1.890 → 1.968", "N2–Ga4 1.978 → 1.941", "N3–Ga5 1.976 → 1.941"], "columns": "atom | place at x = 0, in Å from the defect's middle | move to x = 1, in Å | moments at x = 0 and 1, in μB | Bader charges likewise", "nearest_atoms": ["Ge1 | -1.08 0.63 0.45 | 0.20 -0.11 -0.05 | 0.43 0.00 | 1.57 1.15", "F1 | 1.08 -0.63 -0.45 | 0.26 -0.15 -0.17 | 0.07 0.00 | -0.85 -0.85", "N1 | -2.57 -0.31 -0.22 | 0.01 0.01 0.01 | 0.09 0.00 | -1.65 -1.67", "N2 | -1.02 2.39 -0.21 | 0.00 -0.01 0.01 | 0.09 0.00 | -1.65 -1.67", "N3 | -1.02 0.59 2.34 | -0.01 0.01 0.02 | 0.10 0.00 | -1.65 -1.68", "Ga1 | 0.65 -2.44 0.45 | -0.01 0.05 -0.01 | 0.02 0.00 | 1.72 1.70", "Ga2 | 2.44 0.65 0.45 | -0.06 -0.02 -0.01 | 0.02 0.00 | 1.72 1.70", "Ga3 | 0.66 -0.38 -2.49 | -0.01 0.00 0.02 | 0.01 0.00 | 1.72 1.73", "Ga4 | -2.62 3.36 0.41 | 0.02 -0.03 0.00 | 0.01 0.00 | 1.69 1.69", "Ga5 | -2.62 -0.37 3.01 | 0.01 0.02 -0.01 | 0.01 0.00 | 1.70 1.69"]}, "curves_in_HSE06": {"columns": "x | Q in u½Å | the cell's energy in eV above its own minimum, of F_N–Ge_Ga(+2) | of F_N–Ge_Ga(+1). Brackets mark a point that the curve leaves out, as one charge's electrons are changing their state there or before it, and a dash one that wasn't obtained.", "points": ["-2.01 | -5.49 | 2.116 | –", "-1.32 | -3.60 | 1.331 | (3.207)", "-0.84 | -2.29 | 0.587 | (2.434)", "-0.40 | -1.10 | 0.139 | 1.596", "0.00 | 0.00 | 0.000 | 0.866", "0.25 | 0.68 | 0.054 | 0.499", "0.50 | 1.37 | 0.215 | 0.226", "0.75 | 2.05 | 0.480 | 0.057", "1.00 | 2.73 | 0.844 | 0.000", "1.39 | 3.80 | 1.592 | 0.143", "1.80 | 4.92 | (2.498) | 0.599", "2.23 | 6.09 | – | 1.395", "2.68 | 7.33 | – | 2.587"]}, "host_crystal": {"primitive_cell_Å": ["3.1839 0.0000 0.0000", "-1.5920 2.7574 0.0000", "0.0000 0.0000 5.1846"], "supercell_matrix": [[3, -1, 1], [-2, -3, 2], [1, -2, -2]], "nearest_image_Å": 12.6, "means_over_directions_in_r²SCAN": {"optical_permittivity": 5.43, "static_permittivity": 9.95, "mean_longitudinal_optical_phonon_meV": 91}, "masses_of_one_band_and_valley_in_HSE06": {"electron": {"density_of_states": 0.2, "harmonic_mean": 0.2}, "hole": {"density_of_states": 1.4, "harmonic_mean": 0.51}}}, "notes_on_the_results": {"notes_with_values_in_HSE06_unless_they_name_another_method": ["F_N–Ge_Ga(+2) is never the lowest charge (a negative U), by at least 0.06 eV: +3 and +1 are equal at 1.48 eV from the valence band's edge.", "In the search for starts this pair at +2 lay above its separated parts at every Fermi level, so there it isn't bound, and would last only while they can't move."]}, "run_times": ["HSE06 relaxation and search for lower electronic states in our DFT code, 3 runs (156 atoms): 22 to 29 s each on one H100.", "HSE06 in our DFT code: both charges' relaxations, the points of both curves, and the searches for lower electronic states (156 atoms): 162 s on one H100.", "HSE06 relaxation of the perfect supercell, and band edges in the primitive cell, in our DFT code (156 atoms): 16 s on one H200.", "HSE06 electron–phonon couplings with the band edges in our DFT code (156 atoms): 131 s on one H100.", "DD-r²SCAN in our DFT code: both charges' relaxations, the points of both curves, and the searches for lower electronic states (156 atoms): 228 s on one H100.", "DD-r²SCAN relaxation of the perfect supercell, and band edges in the primitive cell, in our DFT code (156 atoms): 23 s on one H200.", "HISS in our DFT code: both charges' relaxations, the points of both curves, and the searches for lower electronic states (156 atoms): 247 s on one H100.", "HISS relaxation of the perfect supercell, and band edges in the primitive cell, in our DFT code (156 atoms): 27 s on one H200.", "r²SCAN in our DFT code: both charges' relaxations, the points of both curves, and the searches for lower electronic states (156 atoms): 847 s on 32 vCPUs (AMD EPYC 9755).", "r²SCAN relaxation of the perfect supercell, and band edges in the primitive cell, in our DFT code (156 atoms): 24 s on 32 vCPUs (AMD EPYC)."]}